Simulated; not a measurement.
{"step": "SiCl3CH2CHCH2* → CH2CHCH2* + SiCl3*", "face": "PtSi(011)", "about": "Part of a network of reactions for the thermal atomic layer deposition of PtSi on itself. The slab was cut from the crystal at rev-vdW-DF2's lattice (a = 5.657, b = 3.626, c = 5.967 Å), and is 8.2 Å thick, with its lowest 50% of atoms held and Si outermost. In rev-vdW-DF2 it had the lowest surface energy of 37 endings of 9 low-index faces that aren't polar, each in its smallest cell, at chemical potentials midway between those of the film's equilibria with its two neighbouring solids. In rev-vdW-DF2's tests of this slab with Cl, CO and an adatom, a finer k-mesh than the energies' moved an energy of adsorption by up to 0.02 eV (1.4%), and more held layers by 0.11 eV (9.7%), where the percentages are of those energies' mean size.", "method": "Plane-wave PAW DFT in our DFT code. rev-vdW-DF2 made the structures and vibrations, from starts that learned potentials proposed, and r²SCAN+rVV10, optB88-vdW and RPBE are single points on those structures. optB88-vdW is close kin to rev-vdW-DF2, so their agreement shows little, and RPBE has no dispersion, so it binds large fragments too weakly. A star marks what is adsorbed. Each fragment is alone in its cell on a clean face, where a film that grows is crowded and rough. Energies are electronic, with no zero-point energy unless they say so. The slab is Pt48Si48, with its lowest 48 atoms held, in a cell of 1.58 nm² by 27.5 Å, with a dipole correction. Its k-mesh is 2×2 shifted for structures and 2×2 shifted for energies, which are extrapolated from a Gaussian smearing of 0.2 eV. Each energy had a search for lower electronic states. rev-vdW-DF2's also tested for a magnet, and the other methods have spin only where it found one. Wavenumbers are with the slab held still, so by the reduced mass the stretch of a bond to one of its atoms is too low, by up to about half where that atom is much the lighter. Reactants and products are each at their lowest found, and apart, from runs that aren't among those timed here. For a metal complex that any cycle doses, a whole silane, H2, O2, O3 and N2O, that is only among the forms in which it lands from the gas. Free molecules and solids were relaxed in rev-vdW-DF2 too, in cells and meshes of their own, and each method has one cutoff for them and the slab. Atoms count as bonded within 1.22 times the sum of their covalent radii plus 0.1 Å, and hollows of different stacking aren't told apart.", "search": "The learned potential PET-MAD began 18 scans and 40 guesses with the bonds half made, and refined the lowest, which it also tried at 24 other places. Another learned potential climbed from 32 copies of the lowest tops. DFT tried 3 of the lowest paths, and a lower one may exist. Moves between sites and conformers are taken to be faster than the step. One calculator jumped between all these structures, which is the likely cause of any warning on its trajectory's energy.", "known_errors": ["Against 15 barriers of small molecules on Ru, Rh, Ir and NiAl, derived from measurements (three are those of functionals that match molecular beams, one of them RPBE), the mean absolute error was 0.41 eV (46% of the mean size) in rev-vdW-DF2, 0.50 (55%) in r²SCAN+rVV10, 0.35 (39%) in optB88-vdW and 0.16 (18%) in RPBE. On average rev-vdW-DF2 put the 7 from the gas 0.56 eV (77%) too low, the 5 splittings on the surface 0.29 eV (31%) too low and the 3 recombinations 0.28 eV (22%) too high. In rev-vdW-DF2, 29 differences between them of over 0.2 eV (0.87 on average) were 58% off, and 86% had the right sign. So rev-vdW-DF2 missed our pass mark (0.2 eV and 25%, with differences under 50% off and 85% right in sign). RPBE met it. Trends between faces are barely tested. No measured case had a halogen, a precursor or a large ligand, or was on Mo or a silicide.", "A random 162 steps were searched again on PET-MAD alone, about three times as hard and from another seed. In rev-vdW-DF2 its top was over 0.1 eV lower (about 14% of a typical barrier) in 24, and that much higher in 11. Only 10 of the lower ones were converged saddles that lead to the products, and those were at most 0.5 eV lower.", "As a test of the program alone, VASP made r²SCAN+rVV10 single points on the same structures for 1099 steps of smaller fragments without spin. Its barriers differed from our DFT code's by a mean 0.004 eV (0.6% of their mean size), and by at most 0.03."], "outcome": "The top is a saddle that was converged on DFT's forces, with a negative curvature along its mode. DFT relaxations from its two sides gave the structures before and after it. Those could stop at 0.05 eV/Å, so either may be a shelf and no true minimum.", "top_above_the_reactants_eV": {"rev-vdW-DF2": 1.51, "r²SCAN+rVV10": 1.69, "optB88-vdW": 1.5, "RPBE": 1.65, "range": "0.19 eV, 12% of their mean size (0.19 eV without RPBE)"}, "top_above_the_free_molecule_eV": {"rev-vdW-DF2": -0.28, "r²SCAN+rVV10": -0.44, "optB88-vdW": -0.33, "RPBE": 0.91, "range": "1.35 eV, 276% of their mean size (0.16 eV without RPBE)", "signs": "differ, but only by RPBE's"}, "reaction_energy_eV": {"rev-vdW-DF2": -0.43, "r²SCAN+rVV10": -0.55, "optB88-vdW": -0.35, "RPBE": -0.29, "range": "0.26 eV, 64% of their mean size (0.20 eV without RPBE)", "signs": "agree"}, "rates": {"about": "By transition-state theory, at kT/h over the highest in free energy of the top and the two sides, with no tunnelling, diffusion or count of equivalent paths. Where two fragments meet, a constant is per site, and is to be multiplied by both coverages. The adsorbate's atoms vibrate harmonically on a rigid slab, with imaginary modes and those under 50 cm⁻¹ raised to that, which understates the entropy of what is loosely bound.", "°C": [200, 300, 400], "forward": {"rev-vdW-DF2_zero_point_change_to_the_top_eV": -0.07, "rev-vdW-DF2_prefactor_over_the_top_at_300_°C_per_s": "1.5e+13", "log10_rate_constant_per_s": {"rev-vdW-DF2": [-2.2, 0.5, 2.5], "r²SCAN+rVV10": [-4.1, -1.0, 1.1], "optB88-vdW": [-2.2, 0.6, 2.5], "RPBE": [-3.7, -0.7, 1.4], "range": [1.9, 1.6, 1.4], "range_without_RPBE": [1.9, 1.6, 1.4]}}, "backward": {"rev-vdW-DF2_zero_point_change_to_the_top_eV": -0.03, "rev-vdW-DF2_prefactor_over_the_top_at_300_°C_per_s": "8.7e+12", "log10_rate_constant_per_s": {"rev-vdW-DF2": [-7.4, -3.8, -1.3], "r²SCAN+rVV10": [-10.6, -6.5, -3.6], "optB88-vdW": [-6.5, -3.0, -0.6], "RPBE": [-7.4, -3.8, -1.3], "range": [4.1, 3.5, 3.0], "range_without_RPBE": [4.1, 3.5, 3.0]}}, "from_the_gas": {"about": "Of an ideal gas that is trapped at every collision, and then either leaves or takes this step, on 15 sites a nm².", "collisions_per_site_and_s_at_10_Pa": [6100.0, 5500.0, 5100.0], "log10_chance_per_collision": {"rev-vdW-DF2": [-3.3, -3.7, -3.9], "r²SCAN+rVV10": [-1.6, -2.3, -2.8], "optB88-vdW": [-2.7, -3.2, -3.5], "RPBE": [-15.9, -14.1, -12.8], "range": [14.3, 11.8, 10.0], "range_without_RPBE": [1.7, 1.4, 1.1]}}}, "in_rev-vdW-DF2": {"apart": {"SiCl3CH2CHCH2*": "C to 1 Si (×2)", "CH2CHCH2*": "C to 1 Si (×2); C to 1 Pt", "SiCl3*": "Si to 1 Si"}, "along_the_path": {"before": {"eV_against_the_top_on_the_structures_mesh": -0.58, "parting_C6–Si9_Å": 1.88, "bonded": "C to 1 Si"}, "top": {"eV_against_the_top_on_the_structures_mesh": 0.0, "parting_C6–Si9_Å": 1.99, "bonded": "C to 1 Si; Si to 1 Si"}, "after": {"eV_against_the_top_on_the_structures_mesh": -1.97, "parting_C6–Si9_Å": 6.48, "bonded": "C to 1 Si (×2); Si to 1 Si"}}, "at_the_top": {"bonds_to_the_slab_Å": {"C1–Si(s)": [2.01], "Si9–Si(s)": [2.85]}, "own_bonds_Å": {"C1–C4": 1.44, "C4–C6": 1.43, "C6–Si9": 1.99, "Si9–Cl10": 2.12, "Si9–Cl11": 2.09, "Si9–Cl12": 2.1}, "bader_charge_e": -0.42, "bader_charges_e": {"C1": -0.52, "C4": 0.01, "C6": -0.56, "Si9": 2.5, "Cl10": -0.73, "Cl11": -0.73, "Cl12": -0.72}, "work_function_eV": {"clean": 5.07, "with_it": 5.17}, "largest_move_of_a_slab_atom_Å": 0.09, "wavenumbers_cm-1": "78i 22 41 49 70 86 122 134 164 199 208 227 279 312 379 433 456 520 536 675 776 829 957 1006 1045 1066 1191 1198 1361 1398 1424 2630 2919 3005 3036 3063", "structure_Å": "C1 0.00 0.00 1.89; H2 -0.14 1.03 2.24; H3 -0.98 -0.51 1.82; C4 0.98 -0.76 2.61; H5 1.56 -0.24 3.38; C6 1.30 -2.13 2.33; H7 2.16 -2.50 2.91; H8 1.44 -2.30 1.24; Si9 -0.14 -3.40 2.82; Cl10 0.27 -3.34 4.90; Cl11 0.30 -5.42 2.48; Cl12 -2.16 -2.85 2.94; Si(s) 0.37 0.05 -0.09; Si(s) -0.82 -3.32 0.06"}}, "notes": ["SiCl3CH2CHCH2* is taken as it lands from the gas, with no full bond from its Si to the slab. A form with one may be much lower, and may be the one in which it lands on another face."], "run_times": ["a search for a fragment's poses with the learned potential PET-MAD (108 atoms): 1,426 s on 16 vCPUs (Intel Xeon).", "a search for a step's saddles with the learned potential PET-MAD (108 atoms): 2,263 s on 16 vCPUs (Intel Xeon).", "rev-vdW-DF2 search for a saddle and its ends in our DFT code, with the learned potential PET-MAD choosing the steps, 3 runs (108 atoms): 1,437 to 8,600 s each on 16 vCPUs (AMD EPYC).", "rev-vdW-DF2 relaxation of a slab in our DFT code (96 atoms): 43 s on 16 vCPUs (AMD EPYC).", "rev-vdW-DF2 single point on a slab in our DFT code, with a search for lower electronic states, 3 runs (96 to 108 atoms): 36 to 480 s each on 16 vCPUs (AMD EPYC, Intel Xeon).", "r²SCAN+rVV10 single point on a slab in our DFT code, with a search for lower electronic states, 2 runs (96 to 108 atoms): 139 to 215 s each on 16 vCPUs (AMD EPYC).", "optB88-vdW single point on a slab in our DFT code, with a search for lower electronic states, 2 runs (96 to 108 atoms): 39 to 53 s each on 16 vCPUs (AMD EPYC).", "RPBE single point on a slab in our DFT code, with a search for lower electronic states, 2 runs (96 to 108 atoms): 25 to 55 s each on 16 vCPUs (AMD EPYC, Intel Xeon).", "searches for saddles and their ends with a learned potential, and not DFT (108 atoms): 41 s on one shared H100.", "rev-vdW-DF2 relaxation of a held top in our DFT code, with the learned potential PET-MAD choosing the steps, 2 runs (108 atoms): 101 to 341 s each on 16 vCPUs (AMD EPYC, Intel Xeon).", "rev-vdW-DF2 force constants of an adsorbate by finite differences in our DFT code, 2 runs (108 atoms): 761 to 1,208 s each on 16 vCPUs (AMD EPYC, Intel Xeon)."]}